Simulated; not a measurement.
{"property": "hyperfine couplings of a paramagnetic defect, as ESR and ENDOR would see them", "host": "4H-SiC", "formula": "SiC", "defect": "As on a site of Si next to Cl on a site of C", "symbol": "As_Si–Cl_C", "charge": -1, "spin_S": "1/2", "lies_on": "the hexagonal site of C and the hexagonal site of Si", "method": "Every coupling is calculated by DFT, and not measured, in the plane-wave PAW program VASP 6.6.1 (a patched build), with the tensors as in Szász, Hornos, Marsman and Gali (Phys. Rev. B 88, 075202). Each is under its method's name: the screened hybrid HSE06; DD-PBE0, an unscreened hybrid with a share of 1/ε∞ = 0.151 of exact exchange (with ε∞ from r²SCAN in our DFT code); the meta-GGA r²SCAN; or the GGA PBEsol. With less exact exchange a trapped carrier tends to spread further. The cell has 160 sites, on r²SCAN's lattice from our DFT code, with the Γ point alone, a cutoff of 400 eV and the PAW files As_GW, C, Cl_GW and Si_GW. The starting structure and the spin came from an earlier search over sites, shapes and spins, in r²SCAN and HSE06 in our DFT code. HSE06 relaxed it at that spin, aiming at forces under 0.05 eV/Å. Each method was then made self-consistent at that one structure and spin, from HSE06's orbitals. To show the one k-point's error, which is probably smaller in the hybrids, PBEsol was also run on a 2×2×2 Monkhorst–Pack mesh. The contact term includes VASP's perturbative term for the core's polarisation at C, which VASP finds with a GGA's potential in every method. It leaves out the frozen core's polarisation at As, Cl and Si. The calculation is scalar-relativistic, with no spin–orbit coupling, and so has no g shift and no orbital term. It has no vibrations either. Nuclear spins, moments and abundances are from EasySpin's table, after Stone (IAEA INDC(NDS)-0658 and 0650).", "lab_check": "For nuclei other than transition-metal guests' own, the method passed its check against 73 measured couplings of 45 centres: HSE06's median error in a coupling's size was 7%, with 65 within 30%. DD-PBE0's was 7%, r²SCAN's 10% and PBEsol's 19%. HSE06's median error in 16 measured quadrupole couplings' sizes was 8%, and 58 of 71 centres had the point group of their source's model. Signs weren't checked, and many of the measured values were read from abstracts or from others' tables. Another 8 measured centres have no finished calculation.", "known_error": "In tests in HSE06 on a few centres, the largest coupling of the atom with the most spin changed by up to 7% in a cell twice as large (5 centres, in SiC, AlN, Si₃N₄ and HfO₂), by up to 3% with a higher cutoff and finer grids (9 centres), and by under 1% when relaxed further (10). In the first two of those tests, weaker couplings changed by up to 11% and 6%. All of those were at the Γ point. For five more centres in smaller cells of InGaZnO₄, In₂O₃ and ZnO, three of them at a mean-value point, the higher cutoff and finer grids changed none by over 4%. In narrower gaps the spin reaches further, and the errors are larger: for Se⁺ in Si, in PBEsol, 512 sites on a mesh changed the nearest Si's coupling by about 20%, and a weaker one by over a factor of two. Each PAW file was tested on a few small radicals or free ions, against all-electron X2C in PySCF in the same functional, with the coupling's operator by our own code. Each isotope below has VASP's error in a for the worst test with s-like spin, and for the worst with pure p or d spin, whose a comes from polarisation alone, where there was such a test. Those errors are percentages of the all-electron HSE06 value, and a positive one lies on the side away from zero. With p or d spin, much of r²SCAN's and PBEsol's difference from HSE06 in a is this error in the core's treatment, so b and the atoms' spins compare the functionals more fairly. The field gradients weren't tested in that way. Quadrupole couplings of B, Zn, Ga, Ge and In may be somewhat off. Searching 61 defects again, with three times the random moves, found a lower state at 7 of their 183 stable charges (4%).", "definitions": "Couplings are for H = S·A·I, with the state's whole spin S, and include the sign of the isotope's magnetic moment. The isotropic part a is the contact term. The axial part b is half of the dipolar principal value of largest size, so an axial tensor has a + 2b along its axis and a − b across it. At g = 2, 28.0 MHz splits a line by 1 mT. Vzz is the electric field gradient's principal value of largest size, and η is |Vxx − Vyy|/|Vzz|. In the methods other than HSE06, b and Vzz are from the principal values whose axes lie nearest to HSE06's. An atom's spin is the net spin, in electrons, of all the space that is nearer to it than to any other atom, so a vacancy's is shared among its neighbours. The parts by angular momentum are those within its PAW sphere, which misses much of a diffuse orbital and can take in some of a neighbour's. Places are in Å from the defect's middle. They and the axes are in the Cartesian frame of the primitive cell below. A small v is a vacancy.", "structure_in_HSE06": {"in_words": "One As lies 0.79 Å from a 4-fold site of Si, with 3 C at 1.91 Å and 3 Si at 2.52 to 2.53 Å. One Cl lies on a 4-fold site of C, with 3 Si at 2.12 to 2.58 Å. Those two atoms are 2.76 Å apart. Of the host's other atoms, these have drawn together: Si–Si from 3.08 to 2.49 Å, Si–Si from 3.08 to 2.50 Å and Si–Si from 3.08 to 2.51 Å.", "atoms_as_element_x_y_z_spin": ["As 0.00 0.01 -1.38 0.00", "Cl 0.00 -0.01 1.38 0.02", "C 0.00 1.92 -1.25 0.00", "C -1.66 -0.95 -1.24 0.00", "C 1.65 -0.94 -1.25 0.00", "Si 1.76 -1.01 2.03 0.00", "Si -1.98 -1.14 2.12 0.29", "Si -1.54 -0.88 -3.16 0.00", "Si 1.54 -0.88 -3.17 0.00", "Si 0.00 1.80 -3.17 0.00", "Si 0.00 2.45 2.18 0.01"]}, "spin_on_all_atoms_by_element": {"HSE06": {"As": 0.0, "C": 0.3, "Cl": 0.02, "Si": 0.68}, "DD-PBE0": {"As": 0.0, "C": 0.3, "Cl": 0.02, "Si": 0.68}, "r²SCAN": {"As": 0.0, "C": 0.3, "Cl": 0.02, "Si": 0.68}, "PBEsol": {"As": 0.0, "C": 0.32, "Cl": 0.02, "Si": 0.67}, "PBEsol on the mesh": {"As": 0.0, "C": 0.34, "Cl": 0.02, "Si": 0.64}}, "isotopes": {"³⁵Cl": {"I": "3/2", "γ/2π_MHz/T": 4.177, "Q_barn": -0.0817, "natural_abundance_percent": 75.78, "tests_on_radicals": {"with s-like spin": {"all_electron_a_in_HSE06_MHz": 75.1, "VASP's_error_percent": {"HSE06": 2, "r²SCAN": -10, "PBEsol": 9}}, "with pure p spin": {"all_electron_a_in_HSE06_MHz": -17.0, "VASP's_error_percent": {"HSE06": -28, "r²SCAN": 82, "PBEsol": -97}}, "VASP's_error_in_b_in_HSE06_percent": 0}}, "⁷⁵As": {"I": "3/2", "γ/2π_MHz/T": 7.315, "Q_barn": 0.314, "natural_abundance_percent": 100.0, "tests_on_radicals": {"with s-like spin": {"all_electron_a_in_HSE06_MHz": 1127, "VASP's_error_percent": {"HSE06": 2, "r²SCAN": -3, "PBEsol": 3}}, "with pure p spin": {"all_electron_a_in_HSE06_MHz": -25.0, "VASP's_error_percent": {"HSE06": 43, "r²SCAN": 218, "PBEsol": -30}}, "VASP's_error_in_b_in_HSE06_percent": 1}}, "²⁹Si": {"I": "1/2", "γ/2π_MHz/T": -8.465, "natural_abundance_percent": 4.6832, "tests_on_radicals": {"with s-like spin": {"all_electron_a_in_HSE06_MHz": -416, "VASP's_error_percent": {"HSE06": 1, "r²SCAN": -5, "PBEsol": 2}}, "with pure p spin": {"all_electron_a_in_HSE06_MHz": -145, "VASP's_error_percent": {"HSE06": 3, "r²SCAN": -15, "PBEsol": 8}}, "VASP's_error_in_b_in_HSE06_percent": -1}}, "¹³C": {"I": "1/2", "γ/2π_MHz/T": 10.708, "natural_abundance_percent": 1.07, "tests_on_radicals": {"with s-like spin": {"all_electron_a_in_HSE06_MHz": 288, "VASP's_error_percent": {"HSE06": 1, "r²SCAN": 9, "PBEsol": 5}}, "with pure p spin": {"all_electron_a_in_HSE06_MHz": 83.2, "VASP's_error_percent": {"HSE06": 5, "r²SCAN": 40, "PBEsol": 19}}, "VASP's_error_in_b_in_HSE06_percent": 3}}}, "about_the_shells": "No symmetry was imposed on the runs. The approximate point group has those of the crystal's operations that keep the nearby atoms within 0.07 Å (0.2 Å in a flexible network, if its bonds match), and the main spins and their couplings within 15%, in HSE06 or on a mesh if one was run. Spins and tensors are averaged over it, since the supercell and its k-point often have less symmetry than the defect. Where they split like nuclei by more than that, the group found is too low. A shell is the nuclei of one element that lie about as far from the defect's middle and whose principal values match within about 5% of the largest, by symmetry or by chance. Its values are their mean, and its place, neighbours and axis are those of one of them. Only the defect's own atoms, those with the most spin and the most strongly coupled are given, and none that lies nearly as close to the defect's image in the next cell. The values are for one frozen structure, whose spin can be gathered on fewer atoms than ESR finds. A real centre that hops or tunnels between like distortions shows their average, and one on another of the host's sites may differ.", "approximate_point_group": "C1", "shells": [{"nucleus": "³⁵Cl", "count": 1, "role": "the defect's own", "place_Å": "0.00 -0.01 1.38", "from_the_nearest_atom_with_the_most_spin_Å": 2.4, "neighbours": "2 Si at 2.12 to 2.40 Å", "spin_on_each_atom": {"HSE06": 0.02, "DD-PBE0": 0.02, "r²SCAN": 0.019, "PBEsol": 0.018, "PBEsol on the mesh": 0.02}, "spin_in_its_sphere_in_HSE06": {"s": 0.002, "p": 0.011, "d": 0.002}, "isotropic_a_MHz": {"PBEsol": 11.1, "PBEsol on the mesh": 16.2}, "axial_b_MHz": {"HSE06": 2.99, "DD-PBE0": 2.92, "r²SCAN": 2.73, "PBEsol": 2.58, "PBEsol on the mesh": 2.76}, "principal_values_in_HSE06_MHz": [24.9, 16.2, 15.7], "axis_of_b_in_HSE06": "0.65 0.64 -0.42", "quadrupole_coupling_eQVzz/h_MHz": {"HSE06": -24.0, "DD-PBE0": -23.7, "r²SCAN": -23.3, "PBEsol": -22.3, "PBEsol on the mesh": -23.1}, "η_in_HSE06": 0.7}, {"nucleus": "⁷⁵As", "count": 1, "role": "the defect's own", "place_Å": "0.00 0.01 -1.38", "from_the_nearest_atom_with_the_most_spin_Å": 4.18, "neighbours": "3 C at 1.91 Å and 3 Si at 2.52 to 2.53 Å", "spin_on_each_atom": {"HSE06": 0.0, "DD-PBE0": 0.0, "r²SCAN": 0.0, "PBEsol": 0.0, "PBEsol on the mesh": 0.0}, "isotropic_a_MHz": {"PBEsol": -1.36, "PBEsol on the mesh": 0.79}, "axial_b_MHz": {"HSE06": -0.03, "DD-PBE0": -0.03, "r²SCAN": -0.03, "PBEsol": -0.01, "PBEsol on the mesh": -0.05}, "principal_values_in_HSE06_MHz": [-1.09, -1.02, -0.96], "quadrupole_coupling_eQVzz/h_MHz": {"HSE06": -204, "DD-PBE0": -197, "r²SCAN": -204, "PBEsol": -177, "PBEsol on the mesh": -188}, "η_in_HSE06": 0.05}, {"nucleus": "²⁹Si", "count": 1, "role": "the one with the most spin in HSE06", "place_Å": "-1.98 -1.14 2.12", "neighbours": "3 C at 1.83 to 1.84 Å and 1 Cl at 2.40 Å", "spin_on_each_atom": {"HSE06": 0.289, "DD-PBE0": 0.272, "r²SCAN": 0.284, "PBEsol": 0.215, "PBEsol on the mesh": 0.222}, "spin_in_its_sphere_in_HSE06": {"s": 0.012, "p": 0.113, "d": 0.018}, "isotropic_a_MHz": {"HSE06": -87.1, "DD-PBE0": -78.2, "r²SCAN": -99.1, "PBEsol": -61.6, "PBEsol on the mesh": -59.0}, "axial_b_MHz": {"HSE06": -39.1, "DD-PBE0": -37.1, "r²SCAN": -37.8, "PBEsol": -29.9, "PBEsol on the mesh": -31.4}, "principal_values_in_HSE06_MHz": [-165, -48.0, -47.9], "axis_of_b_in_HSE06": "0.83 0.46 -0.32"}, {"nucleus": "¹³C", "count": 1, "place_Å": "-1.54 -2.72 1.30", "from_the_nearest_atom_with_the_most_spin_Å": 1.84, "neighbours": "4 Si at 1.84 to 1.89 Å", "spin_on_each_atom": {"HSE06": 0.033, "DD-PBE0": 0.032, "r²SCAN": 0.032, "PBEsol": 0.029, "PBEsol on the mesh": 0.029}, "spin_in_its_sphere_in_HSE06": {"s": 0.004, "p": 0.008}, "isotropic_a_MHz": {"HSE06": 28.0, "DD-PBE0": 27.1, "r²SCAN": 31.5, "PBEsol": 24.0, "PBEsol on the mesh": 18.4}, "core's_part_of_a_in_HSE06_MHz": -0.99, "axial_b_MHz": {"HSE06": 2.42, "DD-PBE0": 2.33, "r²SCAN": 2.5, "PBEsol": 2.01, "PBEsol on the mesh": 2.04}, "principal_values_in_HSE06_MHz": [32.8, 25.7, 25.4], "axis_of_b_in_HSE06": "0.75 -0.23 -0.62"}, {"nucleus": "²⁹Si", "count": 1, "place_Å": "-4.64 -0.90 1.94", "from_the_nearest_atom_with_the_most_spin_Å": 2.67, "neighbours": "4 C at 1.88 to 1.89 Å", "spin_on_each_atom": {"HSE06": 0.059, "DD-PBE0": 0.057, "r²SCAN": 0.056, "PBEsol": 0.05, "PBEsol on the mesh": 0.048}, "spin_in_its_sphere_in_HSE06": {"s": 0.003, "p": 0.002, "d": 0.014}, "isotropic_a_MHz": {"HSE06": -27.3, "r²SCAN": -24.3, "PBEsol": -27.2, "PBEsol on the mesh": -26.9}, "axial_b_MHz": {"HSE06": -1.37, "DD-PBE0": -1.41, "r²SCAN": -1.23, "PBEsol": -1.42, "PBEsol on the mesh": -1.39}, "principal_values_in_HSE06_MHz": [-30.1, -26.1, -25.8], "axis_of_b_in_HSE06": "-0.57 0.58 -0.58"}, {"nucleus": "¹³C", "count": 1, "place_Å": "-3.08 -5.33 1.30", "from_the_nearest_atom_with_the_most_spin_Å": 4.41, "neighbours": "4 Si at 1.87 to 1.89 Å", "spin_on_each_atom": {"HSE06": 0.014, "DD-PBE0": 0.014, "r²SCAN": 0.014, "PBEsol": 0.014, "PBEsol on the mesh": 0.013}, "spin_in_its_sphere_in_HSE06": {"s": 0.004, "p": 0.006}, "isotropic_a_MHz": {"PBEsol": 29.7, "PBEsol on the mesh": 20.4}, "core's_part_of_a_in_HSE06_MHz": -0.56, "axial_b_MHz": {"HSE06": 1.18, "DD-PBE0": 1.15, "r²SCAN": 1.16, "PBEsol": 1.0, "PBEsol on the mesh": 1.14}, "principal_values_in_HSE06_MHz": [29.4, 25.8, 25.8], "axis_of_b_in_HSE06": "0.00 0.76 0.65"}, {"nucleus": "¹³C", "count": 1, "place_Å": "-6.17 0.00 1.31", "from_the_nearest_atom_with_the_most_spin_Å": 4.42, "neighbours": "4 Si at 1.88 to 1.89 Å", "spin_on_each_atom": {"HSE06": 0.014, "DD-PBE0": 0.014, "r²SCAN": 0.014, "PBEsol": 0.013, "PBEsol on the mesh": 0.013}, "spin_in_its_sphere_in_HSE06": {"s": 0.004, "p": 0.006}, "isotropic_a_MHz": {"PBEsol": 26.9, "PBEsol on the mesh": 19.2}, "core's_part_of_a_in_HSE06_MHz": -0.66, "axial_b_MHz": {"HSE06": 1.25, "DD-PBE0": 1.21, "r²SCAN": 1.23, "PBEsol": 1.05, "PBEsol on the mesh": 1.12}, "principal_values_in_HSE06_MHz": [27.4, 23.7, 23.6], "axis_of_b_in_HSE06": "0.75 -0.35 0.56"}, {"nucleus": "²⁹Si", "count": 1, "place_Å": "-3.11 -3.55 1.94", "from_the_nearest_atom_with_the_most_spin_Å": 2.66, "neighbours": "4 C at 1.88 to 1.89 Å", "spin_on_each_atom": {"HSE06": 0.062, "DD-PBE0": 0.06, "r²SCAN": 0.06, "PBEsol": 0.053, "PBEsol on the mesh": 0.051}, "spin_in_its_sphere_in_HSE06": {"s": 0.002, "p": 0.003, "d": 0.014}, "isotropic_a_MHz": {"PBEsol": -16.6, "PBEsol on the mesh": -11.3}, "axial_b_MHz": {"HSE06": -1.81, "DD-PBE0": -1.88, "r²SCAN": -1.66, "PBEsol": -1.92, "PBEsol on the mesh": -1.83}, "principal_values_in_HSE06_MHz": [-19.9, -14.6, -14.4], "axis_of_b_in_HSE06": "-0.04 0.89 0.46"}], "agreement_between_methods": {"about": "Each is against HSE06. The overlap is 1 − Σ|s − s′|/Σ(|s| + |s′|) over all atoms, and is 1 where their spins are the same. The counts and the mean are over the shells above that have a principal value of 5 MHz or more in HSE06, and the mean is of the changes' sizes, in the principal value whose axis lies nearest to that of HSE06's largest.", "DD-PBE0": {"overlap_of_the_atoms'_spins": 0.97, "shells_with_the_same_sign_of_a": "7 of 7", "same_strongest_shell": true, "mean_change_in_the_largest_principal_value_percent": 4}, "r²SCAN": {"overlap_of_the_atoms'_spins": 0.98, "shells_with_the_same_sign_of_a": "7 of 7", "same_strongest_shell": true, "mean_change_in_the_largest_principal_value_percent": 8}, "PBEsol": {"overlap_of_the_atoms'_spins": 0.86, "shells_with_the_same_sign_of_a": "7 of 7", "same_strongest_shell": true, "mean_change_in_the_largest_principal_value_percent": 13}}, "host_crystal": {"space_group": "P6_3mc", "primitive_cell_Å": ["3.0779 0.0000 0.0000", "-1.5390 2.6655 0.0000", "0.0000 0.0000 10.0772"], "supercell_matrix": [[0, 4, 0], [2, -1, -1], [-5, -2, 0]], "nearest_image_Å": 12.3}, "run_times": ["a rough start in PBEsol or PBEsol+U, an HSE06 relaxation, and the couplings in HSE06 and then in the three other methods, and in PBEsol on a mesh, in VASP (160 atoms): 3,246 s on 16 vCPUs (AMD EPYC)."]}